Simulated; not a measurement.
{"formula": "CrAsO4", "space_group": "Cmcm", "property": "refractive index and optical absorption", "method": {"name": "r²SCAN+U by independent particles, moved to HSE06's gap, without excitons, local fields, phonons or spin–orbit coupling", "program": "dft", "known_error": "We have no test on magnets, and in our tests on 54 other crystals with direct gaps over 1.2 eV, it missed the refractive index measured below the gap by 3% on average."}, "notes": ["In a magnet one shift for all transitions is crude, and those within an ion's own shell, which colour many such crystals, are missing.", "The onsets share the error of HSE06's gap. In our tests on 44 magnetic insulators of 3d metals, HSE06 missed the measured gap, mostly an edge of absorption, by 0.7 eV on average, and was usually too wide.", "The remaining notes are on the crystal's structure and ground state.", "In our tests on oxides, the gap in r²SCAN with a U missed measured ones by 0.5 eV on average, and was about as often too wide as too narrow.", "r²SCAN+U can choose the wrong magnetic order, or give one to a crystal that really has none."], "caution": "Some of these results are doubtful; see the notes after them.", "values": {"refractive_index_at_long_wavelengths": 1.94, "electronic_permittivity": 3.76, "refractive_index_at_589_nm": 1.98, "refractive_index_at_589_nm_by_polarisation": {"along a": 1.92, "along b": 2.0, "along c": 2.0}, "birefringence_at_long_wavelengths": 0.075, "birefringence_at_589_nm": 0.079, "abbe_number": 37, "onset_of_direct_absorption_at_1_per_μm_eV": 4.35, "onset_above_band_gap_eV": 0.39, "onset_of_direct_absorption_at_10_per_μm_eV": 5.62, "direct_absorption_at_589_nm_per_μm": 0, "efficiency_of_an_ideal_solar_cell_0.5_μm_thick_by_direct_absorption_percent": 0.0}, "structure": {"cell": {"a": 5.389, "b": 8.073, "c": 6.136}, "sites": [["Cr", "4a", 0, 0, 0], ["As", "4c", 0, 0.3481, 0.25], ["O", "8f", 0, 0.24, 0.0204], ["O", "8g", 0.2451, 0.9794, 0.25]], "relaxed_in": "r²SCAN+U (U = 1 eV on Cr)", "starting_structure": "a calculated one from the Alexandria database"}, "ground_state": {"method": "r²SCAN+U", "program": "dft", "energy_above_hull_meV_per_atom": 21, "magnetic_order": "antiferromagnetic"}, "notes_on_the_results": {"notes": ["Every transition is moved up by 1.43 eV, which makes the least direct gap 3.96 eV, as in HSE06. That is also its band gap.", "The transition across r²SCAN+U's least direct gap is forbidden or nearly so: its Kane energy 2|p|²/m is under 0.01 eV. The first transition at that point whose mean Kane energy is 1 eV or more lies 2.91 eV higher.", "Direct absorption that is under 1 per μm, but can still matter in a thick piece, begins at the least direct gap of 3.96 eV.", "Some polarisation reaches 1 per μm at 4.22 eV, and at 4.75 eV all of them do, a spread of 0.53 eV. By axis, it is first reached at 4.25 eV along a, 4.74 eV along b and 4.35 eV along c. In between, the strongest absorption falls back to 1.7 per μm, at 4.44 eV.", "Up to 11 eV, the mean ε₂, smoothed by 0.1 eV, has a peak of 5.2 at 7.3 eV.", "The order of its spins splits polarisations that the given structure makes alike, so the spread of the onsets is unsure, and the birefringence may owe something to that order.", "The remaining notes are on the crystal's structure and ground state.", "The crystal lies 21 meV per atom above another structure of this formula, one from our own calculations in space group Pbcn."]}, "run_times": {"this_property": ["HSE06 single point with band energies (24 atoms, 30 k-points, bands at 8 k-points, spin-polarised): 48 s on 16 vCPUs (AMD EPYC).", "r²SCAN+U single point with independent-particle optics (24 atoms, 144 k-points, 72-point k-mesh for the optics, 189 bands, k·p interpolation between the k-points, spin-polarised): 73 s on 16 vCPUs (AMD EPYC).", "r²SCAN+U single point with independent-particle optics (24 atoms, 144 k-points, 1 k-point for the optics, 56 empty bands, spin-polarised): 36 s on 16 vCPUs (AMD EPYC).", "Together these used 42 vCPU-minutes."]}}